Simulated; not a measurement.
{"formula": "KCdI2Br", "space_group": "P2_1/m", "property": "Bader charges", "method": {"name": "r²SCAN+rVV10, with Bader's analysis of the density", "program": "our DFT code", "known_error": "In our tests on over 100 crystals, our DFT code's and VASP's mean charges of an element differed by 0.01 e in the median, and by about 0.3 e at most, in perchlorates, where our DFT code's match a calculation with all the electrons."}, "notes": ["A Bader charge is not an oxidation state: in a salt it's usually smaller, and in an alloy it also counts how the atoms share the space.", "Our own script averages the atoms' charges, and gives any maximum of the density on a bond between two like atoms of a non-metal or metalloid to those atoms.", "The values leave out spin–orbit coupling.", "The remaining notes are on the crystal's structure and ground state.", "The gap of a halide in r²SCAN+rVV10 is typically 25 to 35% too narrow, by our tests.", "With spin–orbit coupling a gap in r²SCAN+rVV10 is usually too narrow, so it needn't be nearer the real one than the gap without."], "caution": "The crystal's structure or ground state is in some doubt; see the notes after the results.", "structure": {"cell": {"a": 10.181, "b": 4.443, "c": 8.358, "beta": 103.65}, "sites": [["K", "2e", 0.1529, 0.25, 0.2495], ["Cd", "2e", 0.3344, 0.25, 0.813], ["I", "2e", 0.6301, 0.25, 0.9065], ["I", "2e", 0.6766, 0.25, 0.4233], ["Br", "2e", 0.0764, 0.25, 0.827]], "relaxed_in": "r²SCAN+rVV10", "starting_structure": "a calculated one from the Alexandria database"}, "values": {"mean_charges_e": {"K": 0.84, "Cd": 0.95, "I": -0.55, "Br": -0.7}, "mean_basin_volumes_Å3": {"K": 22.2, "Cd": 18.7, "I": 48.0, "Br": 41.8}}, "ground_state": {"method": "r²SCAN+rVV10", "program": "our DFT code", "energy_above_hull_meV_per_atom": 38, "magnetic_order": "none"}, "notes_on_the_results": {"notes": ["The basins leave out 3% of the cell, where the density is under 0.001 electrons per bohr³.", "The remaining notes are on the crystal's structure and ground state.", "The crystal's relaxation moved far from the starting structure."]}, "run_times": {"this_property": ["Our DFT code, r²SCAN+rVV10 single point with Bader charges (10 atoms, 120 k-points): 16 s on 16 vCPUs (Intel Xeon)."]}}